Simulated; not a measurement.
{"formula": "C12H9ClN4Pt", "space_group": "C2/c", "property": "relaxed structure and formation energy", "method": {"name": "r²SCAN+rVV10", "program": "dft", "known_error": "On molecular and organic crystals with hydrogen in our tests, none with a Hubbard U, it put 14 formation energies 0.1 eV per atom below their measured enthalpies, and made volumes 5% too small, on average. Its competing phases and elements may have used any of our builds. Put on one zero, their energies agreed within 0.13 meV per atom in nine of ten, but about one magnetic run in fifty ended in another state."}, "notes": ["The values with spin–orbit coupling rest on a further run, with no atom moved. All the others leave it out.", "The hull is built from a list of measured and predicted phases of these elements, in the same method. Most of those were relaxed by a learned potential and then loosely by DFT, which in a few left the potential's cell as it was.", "In our tests the cohesive energies of 22 transition metals missed by 0.4 eV per atom on average, and a compound carries its elements' errors in proportion.", "The formation energy leaves out zero-point energy, which matters with so much hydrogen.", "The cohesive energy is relative to free atoms, and not to free molecules.", "An organic compound can lie far above the hull and still keep, since its bonds change only over high barriers.", "The groups are judged by their atoms' distances, and leave out bonds to metals.", "A label such as C1 counts that element's sites, in the structure's order.", "The formation energy is relative to fcc Pt, graphite, N₂ molecules, H₂ molecules and Cl₂ molecules.", "Our list of phases has no other structure of this formula, so none was compared.", "In a crystal of molecules, the gap in r²SCAN+rVV10 was typically 35 to 45% narrower than by G₀W₀ in our tests.", "With spin–orbit coupling a gap in r²SCAN+rVV10 is usually too narrow, so it needn't be nearer the real one than the gap without."], "structure": {"cell": {"a": 10.36, "b": 14.709, "c": 7.618, "beta": 100.35}, "sites": [["Pt", "4e", 0, 0.1102, 0.25], ["C", "4e", 0, 0.7944, 0.25], ["C", "4e", 0, 0.9807, 0.25], ["C", "8f", 0.1032, 0.0658, 0.699], ["C", "8f", 0.1046, 0.1602, 0.6958], ["C", "8f", 0.1397, 0.4319, 0.931], ["C", "8f", 0.1885, 0.4827, 0.4045], ["C", "8f", 0.2315, 0.3702, 0.8865], ["N", "8f", 0.1695, 0.0856, 0.1649], ["N", "8f", 0.1967, 0.0056, 0.6525], ["H", "4e", 0, 0.7209, 0.25], ["H", "8f", 0.0511, 0.4152, 0.9792], ["H", "8f", 0.1506, 0.4151, 0.4175], ["H", "8f", 0.1834, 0.1976, 0.6523], ["H", "8f", 0.2322, 0.297, 0.8883], ["Cl", "4e", 0, 0.2753, 0.25]], "relaxed_in": "r²SCAN+rVV10", "before_relaxation": {"source": "a measured one from the Crystallography Open Database", "space_group": "C2/c", "cell": {"a": 10.406, "b": 14.72, "c": 7.854, "beta": 99.94}, "sites": [["Pt", "4e", 0, 0.109, 0.25], ["C", "4e", 0, 0.7929, 0.25], ["C", "4e", 0, 0.9783, 0.25], ["C", "8f", 0.1014, 0.0678, 0.6964], ["C", "8f", 0.1028, 0.162, 0.6937], ["C", "8f", 0.1457, 0.4334, 0.9383], ["C", "8f", 0.1929, 0.4814, 0.4121], ["C", "8f", 0.2361, 0.3716, 0.8916], ["N", "8f", 0.1672, 0.0839, 0.1603], ["N", "8f", 0.1941, 0.0073, 0.6482], ["H", "4e", 0, 0.7283, 0.25], ["H", "8f", 0.0675, 0.4192, 0.9797], ["H", "8f", 0.1535, 0.4252, 0.4326], ["H", "8f", 0.1711, 0.1945, 0.6549], ["H", "8f", 0.229, 0.3073, 0.8965], ["Cl", "4e", 0, 0.2732, 0.25]]}}, "values": {"formation_energy_eV_per_atom": 0.026, "energy_above_hull_meV_per_atom": 281, "cohesive_energy_eV_per_atom": 5.16, "band_gap_eV": 2.77, "gap_is_direct": true, "least_direct_gap_eV": 2.77, "density_g_per_cm3": 2.56, "volume_Å3_per_atom": 10.57, "magnetic_order": "none", "formation_energy_with_spin_orbit_eV_per_atom": 0.028, "band_gap_with_spin_orbit_eV": 2.64, "least_direct_gap_with_spin_orbit_eV": 2.64, "covalent_groups_of_non_metals_per_formula_unit": {"C12H9N4": 1}, "dimensions_of_bonding": 0, "is_polar": false, "nearest_neighbours_Å": {"C–H": 1.08, "C–N": 1.33, "C–C": 1.38, "Pt–C": 1.91, "Pt–Cl": 2.43}, "neighbours": {"Pt": "1 C at 1.91 Å, 2 N at 2.01 Å and 1 Cl at 2.43 Å [PtCN₂Cl square, angles 80 to 100°]", "C1, C4 and C5": "1 H at 1.08 Å and 2 C at 1.38 to 1.40 Å (C–C–C 106 to 123°)", "C2": "2 C at 1.38 Å (121° apart) and 1 Pt at 1.91 Å", "C3": "2 C at 1.38 and 1.39 Å and 1 N at 1.40 Å", "C6 and C7": "1 H at 1.08 Å, 1 N at 1.33 to 1.35 Å and 1 C at 1.38 to 1.40 Å (N–C–C 107 to 110°)", "N1": "1 C at 1.33 Å, 1 N at 1.38 Å (C–N–N 106°) and 1 Pt at 2.01 Å", "N2": "2 C at 1.35 and 1.40 Å and 1 N at 1.38 Å", "H1, H2, H3, H4 and H5": "1 C at 1.08 Å", "Cl": "1 Pt at 2.43 Å"}, "lowest_mixture_of_other_formulas": [{"formula": "C", "share_of_atoms": 0.411}, {"formula": "Pt(NH3)4Cl2·4NH3", "space_group": "P2_1/c", "share_of_atoms": 0.259, "formation_energy_eV_per_atom": -0.471, "structure_is_from": "the Materials Project"}, {"formula": "C3H6N6", "space_group": "P2_1/c", "share_of_atoms": 0.167, "formation_energy_eV_per_atom": -0.23}, {"formula": "NH4Cl", "space_group": "P-43m", "share_of_atoms": 0.133, "formation_energy_eV_per_atom": -0.706, "structure_is_from": "the Materials Project"}, {"formula": "Pt", "share_of_atoms": 0.03}], "energy_above_that_mixture_meV_per_atom": 281}, "measured": ["Measured at 173 K: a = 10.406 Å, b = 14.720 Å, c = 7.854 Å and β = 99.94° (Inorganic Chemistry, 2008; COD 4304508). The relaxed volume is 3.6% smaller. In the measured cell, the relaxed fractional coordinates put every atom but H within 0.08 Å of its measured place, and every H within 0.19 Å. A measured place of H is often rough, above all where it was found with X-rays, which hardly see H and put it too near the atom that it is bonded to."], "notes_on_the_results": {"notes": ["DFT reaches this structure both by itself and after a learned potential has taken the relaxation's first steps. No distortion of lower symmetry was looked for, except any that an order of spins or orbitals brings, so the crystal may be unstable against one.", "The strongest bonds, judged by their lengths, form separate PtC₁₂N₄H₉Cl groups, and the shortest contact between those is H–H at 2.17 Å. Between atoms other than H it is C–C at 3.36 Å.", "No moments survive from a start with parallel spins.", "The band gap is direct, at the zone-boundary point k = (0, 1, 0). Here k is in the reciprocal axes of the conventional cell."]}, "run_times": {"relaxation_and_ground_state": ["The learned potential PET-MAD, first guess at the structure, which DFT may not use (54 atoms): 41 s on 4 vCPUs (AMD EPYC).", "r²SCAN+rVV10 single point, 3 runs (54 atoms): from 10 s (12 k-points) to 21 s (18 k-points, spin-polarised) on 16 vCPUs (Intel Xeon), summing to 51 s.", "r²SCAN+rVV10 relaxation, 5 runs (54 atoms): from 8 s (24 k-points, 2 steps) to 56 s (18 k-points, 14 steps) on 16 vCPUs, summing to 2.6 min.", "r²SCAN+rVV10 single point with band energies, 2 runs (54 atoms, 24 k-points): 6 s (bands at 5 k-points) and 30 s (bands at 50 k-points) on 16 vCPUs.", "r²SCAN+rVV10+SOC single point with band energies, 2 runs (54 atoms, 12 k-points): 25 s (with a search for the band edges over many further k-points) and 38 s (bands at 9 k-points) on 16 vCPUs.", "Together these used 84 vCPU-minutes."]}}